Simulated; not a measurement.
{"formula": "C15H14N4O", "space_group": "P-1", "property": "relaxed structure and formation energy", "method": {"name": "r²SCAN+rVV10", "program": "dft", "known_error": "On molecular and organic crystals with hydrogen in our tests, none with a Hubbard U, it put 14 formation energies 0.1 eV per atom below their measured enthalpies, and made volumes 5% too small, on average. Its competing phases and elements may have used any of our builds. Put on one zero, their energies agreed within 0.13 meV per atom in nine of ten, but about one magnetic run in fifty ended in another state."}, "notes": ["The hull is built from a list of measured and predicted phases of these elements, in the same method. Most of those were relaxed by a learned potential and then loosely by DFT, which in a few left the potential's cell as it was.", "The formation energy leaves out zero-point energy, which matters with so much hydrogen, and in our tests those of compounds rich in N–H bonds lay 0.06 to 0.19 eV per atom below their measured enthalpies.", "The cohesive energy is relative to free atoms, and not to free molecules.", "An organic compound can lie far above the hull and still keep, since its bonds change only over high barriers.", "The groups are judged by their atoms' distances, and leave out bonds to metals.", "A label such as C1 counts that element's sites, in the structure's order.", "The formation energy is relative to graphite, H₂ molecules, O₂ molecules and N₂ molecules.", "Our list of phases has no other structure of this formula, so none was compared.", "In a crystal of molecules, the gap in r²SCAN+rVV10 was typically 35 to 45% narrower than by G₀W₀ in our tests."], "structure": {"cell": {"a": 6.492, "b": 9.189, "c": 10.799, "alpha": 100.27, "beta": 100.74, "gamma": 96.55}, "sites": [["C", "2i", 0.0293, 0.404, 0.1189], ["C", "2i", 0.0288, 0.5471, 0.1869], ["C", "2i", 0.0267, 0.1298, 0.7602], ["C", "2i", 0.0257, 0.241, 0.5737], ["C", "2i", 0.0637, 0.3119, 0.4751], ["C", "2i", 0.1245, 0.1023, 0.8783], ["C", "2i", 0.1505, 0.2482, 0.7068], ["C", "2i", 0.1592, 0.4052, 0.7883], ["C", "2i", 0.1716, 0.9503, 0.2982], ["C", "2i", 0.1755, 0.8417, 0.4751], ["C", "2i", 0.16, 0.6951, 0.9267], ["C", "2i", 0.2525, 0.4123, 0.465], ["C", "2i", 0.3479, 0.5048, 0.8356], ["C", "2i", 0.3486, 0.6488, 0.9042], ["C", "2i", 0.3726, 0.2095, 0.7023], ["H", "2i", 0.1358, 0.7049, 0.7083], ["H", "2i", 0.1761, 0.3687, 0.0999], ["H", "2i", 0.1762, 0.6248, 0.2205], ["H", "2i", 0.1604, 0.8077, 0.9782], ["H", "2i", 0.2096, 0.4873, 0.4], ["H", "2i", 0.2432, 0.0604, 0.1586], ["H", "2i", 0.3284, 0.4802, 0.5594], ["H", "2i", 0.368, 0.3471, 0.4292], ["H", "2i", 0.3582, 0.0969, 0.6465], ["H", "2i", 0.4355, 0.0919, 0.301], ["H", "2i", 0.4648, 0.2142, 0.799], ["H", "2i", 0.4594, 0.2857, 0.6563], ["H", "2i", 0.4969, 0.4711, 0.82], ["H", "2i", 0.4964, 0.7253, 0.9397], ["O", "2i", 0.2793, 0.935, 0.4148], ["N", "2i", 0.112, 0.7307, 0.6199], ["N", "2i", 0.2115, 0.0832, 0.9771], ["N", "2i", 0.2639, 0.826, 0.5918], ["N", "2i", 0.2831, 0.0523, 0.2526]], "relaxed_in": "r²SCAN+rVV10", "before_relaxation": {"source": "a measured one from the Crystallography Open Database", "space_group": "P-1", "cell": {"a": 6.682, "b": 9.347, "c": 11.078, "alpha": 99.21, "beta": 102.74, "gamma": 97.77}, "sites": [["C", "2i", 0.0057, 0.4095, 0.1227], ["C", "2i", 0.0118, 0.5492, 0.1882], ["C", "2i", 0.025, 0.1358, 0.761], ["C", "2i", 0.0252, 0.2417, 0.5766], ["C", "2i", 0.0621, 0.307, 0.4785], ["C", "2i", 0.1205, 0.1094, 0.8802], ["C", "2i", 0.1497, 0.2499, 0.7087], ["C", "2i", 0.1664, 0.4047, 0.7863], ["C", "2i", 0.1702, 0.9423, 0.2963], ["C", "2i", 0.175, 0.839, 0.4719], ["C", "2i", 0.1797, 0.6882, 0.9195], ["C", "2i", 0.2477, 0.4053, 0.466], ["C", "2i", 0.3513, 0.5041, 0.8299], ["C", "2i", 0.3558, 0.6452, 0.8963], ["C", "2i", 0.364, 0.2091, 0.7085], ["H", "2i", 0.1264, 0.7088, 0.6871], ["H", "2i", 0.1273, 0.3814, 0.107], ["H", "2i", 0.1383, 0.6141, 0.2159], ["H", "2i", 0.1843, 0.7826, 0.9635], ["H", "2i", 0.2051, 0.4625, 0.4033], ["H", "2i", 0.2308, 0.0621, 0.1794], ["H", "2i", 0.313, 0.4701, 0.5456], ["H", "2i", 0.3448, 0.3469, 0.4411], ["H", "2i", 0.3467, 0.1116, 0.6599], ["H", "2i", 0.4032, 0.0858, 0.2956], ["H", "2i", 0.4397, 0.2124, 0.7936], ["H", "2i", 0.4401, 0.2779, 0.6718], ["H", "2i", 0.4738, 0.4768, 0.815], ["H", "2i", 0.4817, 0.7109, 0.9251], ["O", "2i", 0.2794, 0.928, 0.4115], ["N", "2i", 0.1124, 0.7363, 0.6157], ["N", "2i", 0.2004, 0.0906, 0.9774], ["N", "2i", 0.2646, 0.8274, 0.5875], ["N", "2i", 0.2812, 0.0419, 0.2518]]}}, "values": {"formation_energy_eV_per_atom": -0.042, "energy_above_hull_meV_per_atom": 225, "cohesive_energy_eV_per_atom": 5.05, "band_gap_eV": 3.59, "gap_is_direct": false, "least_direct_gap_eV": 3.6, "density_g_per_cm3": 1.44, "volume_Å3_per_atom": 9.05, "magnetic_order": "none", "covalent_groups_of_non_metals_per_formula_unit": {"C15H14N4O": 1}, "dimensions_of_bonding": 0, "is_polar": false, "nearest_neighbours_Å": {"H–N": 1.01, "C–H": 1.08, "C–N": 1.16, "C–O": 1.36, "C–C": 1.38}, "neighbours": {"C1, C2, C11, C13 and C14": "1 H at 1.08 to 1.09 Å and 2 C at 1.39 to 1.40 Å (C–C–C 119 to 121°)", "C3, C4 and C8": "3 C at 1.38 to 1.54 Å", "C5": "1 N at 1.35 Å and 2 C at 1.39 and 1.48 Å", "C6": "1 N at 1.16 Å and 1 C at 1.39 Å (N–C–C 178°)", "C7": "4 C (1 at 1.50, 1 at 1.53 and 2 at 1.54 Å)", "C9 and C10": "1 N at 1.32 to 1.34 Å, 1 O at 1.36 Å and 1 C at 1.38 to 1.39 Å", "C12 and C15": "3 H at 1.08 to 1.09 Å and 1 C at 1.48 to 1.53 Å", "H1": "1 N at 1.01 Å", "H2, H3, H4, H5, H7, H8, H9, H11, H12, H13 and H14": "1 C at 1.08 to 1.09 Å", "H6": "1 N at 1.02 Å, facing 1 N at 1.98 Å (N–H···N 171°)", "H10": "1 N at 1.02 Å, facing 1 N at 2.06 Å (N–H···N 177°)", "O": "2 C at 1.36 Å (116° apart)", "N1": "1 H at 1.01 Å, 1 C at 1.35 Å and 1 N at 1.36 Å (C–N–N 114°)", "N2": "1 C at 1.16 Å", "N3": "1 C at 1.32 Å and 1 N at 1.36 Å (C–N–N 102°)", "N4": "2 H at 1.02 Å (118° apart) and 1 C at 1.34 Å"}, "lowest_mixture_of_other_formulas": [{"formula": "C", "share_of_atoms": 0.441}, {"formula": "NH3", "space_group": "P2_13", "share_of_atoms": 0.353, "formation_energy_eV_per_atom": -0.365, "structure_is_from": "the Materials Project"}, {"formula": "NH3·H2O", "space_group": "Pbca", "share_of_atoms": 0.206, "formation_energy_eV_per_atom": -0.675}], "energy_above_that_mixture_meV_per_atom": 225}, "measured": ["Measured at an unlisted temperature: a = 6.682 Å, b = 9.347 Å, c = 11.078 Å, α = 99.21°, β = 102.74° and γ = 97.77° (Topno et al., Acta Crystallographica E, 2011; COD 2229768). The relaxed volume is 6.1% smaller. In the measured cell, the relaxed fractional coordinates put every atom but H within 0.19 Å of its measured place, and every H within 0.39 Å. A measured place of H is often rough, above all where it was found with X-rays, which hardly see H and put it too near the atom that it is bonded to."], "notes_on_the_results": {"notes": ["DFT reaches this structure both by itself and after a learned potential has taken the relaxation's first steps. No distortion of lower symmetry was looked for, except any that an order of spins or orbitals brings, so the crystal may be unstable against one.", "Its volume ends 6% smaller than in the measured structure from which it began. The calculation leaves out thermal and zero-point expansion.", "The strongest bonds, judged by their lengths, form separate C₁₅H₁₄ON₄ groups, and the shortest contact between those is H–N at 1.98 Å. Between atoms other than H it is N–N at 2.99 Å.", "No moments survive from a start with parallel spins.", "The band gap is indirect, from the zone-boundary point k = (0, 0, 0.5) to a point near k = (0.07, 0.36, 0.34). At their nearest, the two edges' k-points lie 0.27 Å⁻¹ apart. The least direct gap lies at a point near k = (0.09, 0.29, −0.56). Here k is in the reciprocal axes of the conventional cell."]}, "run_times": {"relaxation_and_ground_state": ["The learned potential PET-MAD, first guess at the structure, which DFT may not use (68 atoms): 51 s on 4 vCPUs (AMD EPYC).", "r²SCAN+rVV10 single point, 2 runs (68 atoms, 16 k-points, spin-polarised): 9 to 32 s each on 16 vCPUs.", "r²SCAN+rVV10 relaxation, 4 runs (68 atoms): from 14 s (16 k-points, 2 steps) to 51 s (16 k-points, 17 steps) on 16 vCPUs, summing to 2.0 min.", "r²SCAN+rVV10 single point with band energies, 3 runs (68 atoms, 16 k-points): from 17 s (bands at 15 k-points) to 51 s (bands at 82 k-points) on 16 vCPUs (Intel Xeon), summing to 91 s.", "Together these used 71 vCPU-minutes."]}}